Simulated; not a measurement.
{"formula": "MnNb2S6", "space_group": "C2/m", "property": "magnetic ground state among collinear orders", "method": {"name": "r²SCAN+rVV10", "program": "dft", "known_error": "On insulators without a U in our tests, it told rightly whether a magnet has a net moment or is an antiferromagnet in 124 of 135, missed measured ordered moments by 0.4 μB on average, and gave an order to 9 of 22 that really have none. Its competing phases and elements may have used one too. Put on one zero, their energies agreed within 0.13 meV per atom in nine of ten, but about one magnetic run in fifty ended in another state."}, "notes": ["The moments are spins alone, and a site's is that within a sphere whose radius is about 0.4 of its atom's shortest bond.", "A label such as S1 counts that element's sites, in the structure's order."], "caution": "Some of these results are doubtful; see the notes after them.", "structure": {"cell": {"a": 12.068, "b": 3.291, "c": 9.931, "beta": 117.37}, "sites": [["Mn", "2a", 0, 0, 0], ["Nb", "4i", 0.3208, 0, 0.7106], ["S", "4i", 0.0063, 0, 0.2331], ["S", "4i", 0.2121, 0, 0.1227], ["S", "4i", 0.3367, 0, 0.458]], "relaxed_in": "r²SCAN+rVV10", "starting_structure": "a calculated one from the Alexandria database"}, "values": {"magnetic_order": "antiferromagnetic", "kind_of_order_is_decided_in_this_method": true, "net_moment_μB_per_formula_unit": 0.0, "site_moments_μB": {"Mn": [3.07, -3.07], "S1": [0.04, -0.04], "S2": [0.03, -0.03]}, "list_of_orders": [{"order": "the ground state's order (spins opposed in all of the Mn–Mn pairs at 3.30 Å, half at 6.24 Å and half at 9.11 Å)", "energy_meV_per_magnetic_atom": -27}, {"order": "spins opposed in half of the Mn–Mn pairs at 3.30 Å, 1/4 at 6.24 Å and 1/4 at 9.11 Å", "energy_meV_per_magnetic_atom": -19.4}, {"order": "spins opposed in half of the Mn–Mn pairs at 3.30 Å, 3/4 at 6.24 Å and 1/4 at 9.11 Å", "energy_meV_per_magnetic_atom": -19.4}, {"order": "parallel spins", "energy_meV_per_magnetic_atom": 0}]}, "ground_state": {"method": "r²SCAN+rVV10", "program": "dft", "energy_above_hull_meV_per_atom": 77}, "notes_on_the_results": {"notes": ["By their coarse meshes of k-points, the list's energies can be several meV off.", "Spins are opposed in all of the Mn–Mn pairs at 3.29 Å. The spins form alternating (1 1 −1) layers, 3.1 Å apart.", "This is the lowest state found from 11 collinear starts. The list's distances and energies, per Mn, are from rougher runs with fewer k-points, on the structure relaxed from parallel spins. With the two compared states relaxed and with the full k-points, this state lies 34 meV per Mn below parallel spins. The list leaves out further states, from +2.3 up.", "Calculated moments can open a gap as narrow as this crystal's in one that is really a metal, as r²SCAN's do in TaSe₂, though a real gap may also be wider."]}}